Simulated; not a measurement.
{"fragment": "Si2H6", "formula": "Si2H6", "face": "NiSi₂(111)", "about": "Part of a network of reactions for the thermal atomic layer deposition of NiSi2 on itself. The slab was cut from the crystal at rev-vdW-DF2's lattice (a = 5.437 Å), and is 10.9 Å thick, with its lowest 50% of atoms held and Si outermost. In rev-vdW-DF2 it had the lowest surface energy of 18 endings of 9 low-index faces that aren't polar, each in its smallest cell, at chemical potentials midway between those of the film's equilibria with its two neighbouring solids. In rev-vdW-DF2's tests of this slab with Cl, CO and an adatom, a finer k-mesh than the energies' moved an energy of adsorption by up to 0.02 eV (2.5%), a wider cell (where the site was the same) by 0.009 eV (1.1%), and more held layers by 0.01 eV (1.2%), where the percentages are of those energies' mean size.", "method": "Plane-wave PAW DFT. rev-vdW-DF2 made the structures and vibrations, from starts that learned potentials proposed, and r²SCAN+rVV10, optB88-vdW and RPBE are single points on those structures. optB88-vdW is close kin to rev-vdW-DF2, so their agreement shows little, and RPBE has no dispersion, so it binds large fragments too weakly. A star marks what is adsorbed. Each fragment is alone in its cell on a clean face, where a film that grows is crowded and rough. Energies are electronic, with no zero-point energy unless they say so. The slab is Ni36Si72, with its lowest 54 atoms held, in a cell of 1.15 nm² by 30 Å, with a dipole correction. Its k-mesh is 2×2 shifted for structures and 3×3 shifted for energies, which are extrapolated from a Gaussian smearing of 0.2 eV. Each energy had a search for lower electronic states. rev-vdW-DF2's also tested for a magnet, and the other methods have spin only where it found one. Free molecules and solids were relaxed in rev-vdW-DF2 too, in cells and meshes of their own, and each method has one cutoff for them and the slab. Atoms count as bonded within 1.22 times the sum of their covalent radii plus 0.1 Å, and hollows of different stacking aren't told apart. Wavenumbers are with the slab held still, so by the reduced mass the stretch of a bond to one of its atoms is too low, by up to about half where that atom is much the lighter.", "search": "The learned potential PET-MAD relaxed 40 starts, which were made by bringing the free molecule down onto the face, so a form that lies behind a barrier isn't among them. It then tried 16 changes to the lowest. Another learned potential relaxed 96 more starts. DFT relaxed 5 of the proposed structures.", "known_errors": ["Against 9 binding energies of H, O and small molecules on Ru, Rh and Ir, derived from measurements, the mean absolute error was 0.33 eV (29% of the mean size) in rev-vdW-DF2, 0.49 (43%) in r²SCAN+rVV10, 0.33 (29%) in optB88-vdW and 0.29 (25%) in RPBE. In rev-vdW-DF2, all of them were too strong. RPBE's error is mostly that of NH₃ and two alkanes, which it binds too weakly or not at all. In rev-vdW-DF2, 7 differences between them of over 0.2 eV (0.61 on average) were 25% off, and 100% had the right sign. So rev-vdW-DF2 missed our pass mark (0.2 eV and 25%, with differences under 50% off and 85% right in sign). Trends between faces are barely tested. No measured case had a halogen, a precursor or a large ligand, or was on Mo or a compound.", "A random 75 early fragments were searched again, about three times as hard and from another seed. In rev-vdW-DF2 that found a state over 0.1 eV lower (3% of a mean formation energy) in 6 of them, by at most 0.8 eV. The larger ones among them had had about 50 to 65 starts on PET-MAD, where later ones have 112."], "adsorption_energy_eV": {"reaction": "Si2H6(g) → Si2H6*", "rev-vdW-DF2": -0.36, "r²SCAN+rVV10": -0.35, "optB88-vdW": -0.44, "RPBE": 0.2, "range": "0.64 eV, 190% of their mean size (0.09 eV without RPBE)", "signs": "differ, but only by RPBE's"}, "formation_energy_eV": {"reaction": "2 SiH4(g) → Si2H6* + H2(g)", "rev-vdW-DF2": -0.25, "r²SCAN+rVV10": -0.22, "optB88-vdW": -0.31, "RPBE": 0.32, "range": "0.63 eV, 229% of their mean size (0.09 eV without RPBE)", "signs": "differ, but only by RPBE's"}, "desorption": {"about": "Whole, by detailed balance with an ideal gas, assuming that every collision sticks with no barrier, on 15 sites a nm². It may react sooner. The adsorbate's atoms vibrate harmonically on a rigid slab, with imaginary modes and those under 50 cm⁻¹ raised to that, which understates the entropy of what is loosely bound.", "°C": [200, 300, 400], "rev-vdW-DF2_zero_point_change_on_adsorbing_eV": 0.02, "free_energy_of_adsorption_at_10_Pa_eV": {"rev-vdW-DF2": [0.73, 0.95, 1.16], "r²SCAN+rVV10": [0.74, 0.96, 1.17], "optB88-vdW": [0.65, 0.87, 1.08]}, "log10_rate_constant_per_s": {"rev-vdW-DF2": [11.8, 12.3, 12.6], "r²SCAN+rVV10": [11.9, 12.4, 12.7], "optB88-vdW": [11.0, 11.6, 12.0], "range": [0.9, 0.8, 0.7]}, "unbound_at_this_structure_or_too_weakly_bound_for_a_rate_in": ["RPBE"]}, "in_rev-vdW-DF2": {"bonded": "no bond to the slab", "bonds_to_the_slab_Å": "none, and the nearest contact is 3.15 Å", "own_bonds_Å": {"Si1–H2": 1.5, "Si1–H3": 1.5, "Si1–H4": 1.5, "Si1–Si5": 2.35, "Si5–H6": 1.5, "Si5–H7": 1.5, "Si5–H8": 1.5}, "bader_charge_e": -0.04, "bader_charges_e": {"Si1": 1.93, "H2": -0.66, "H3": -0.65, "H4": -0.65, "Si5": 1.93, "H6": -0.66, "H7": -0.64, "H8": -0.65}, "work_function_eV": {"clean": 4.74, "with_it": 4.7}, "largest_move_of_a_slab_atom_Å": 0.01, "wavenumbers_cm-1": "36 37 54 56 81 153 181 363 381 416 585 603 799 876 893 901 914 918 2122 2129 2134 2140 2148 2150", "poses_and_their_eV_above_it_on_the_structures_mesh": [["no bond to the slab", 0.0], ["no bond to the slab", 0.03]], "structure_Å": "Si1 0.00 0.00 3.42; H2 -0.04 -1.06 2.37; H3 0.15 -0.67 4.75; H4 1.20 0.86 3.18; Si5 -1.95 1.31 3.42; H6 -1.95 2.32 2.31; H7 -2.01 2.06 4.72; H8 -3.17 0.46 3.31"}, "run_times": ["a search for a fragment's poses with the learned potential PET-MAD (116 atoms): 408 s on 16 vCPUs (AMD EPYC).", "relaxations with a learned potential, and not DFT (116 atoms): 7 s on one shared H100.", "rev-vdW-DF2 relaxation of a slab, 6 runs (108 to 116 atoms): 33 to 273 s each on 16 vCPUs (AMD EPYC).", "rev-vdW-DF2 single point on a slab, with a search for lower electronic states, 3 runs (108 to 116 atoms): 26 to 335 s each on 16 vCPUs (AMD EPYC).", "r²SCAN+rVV10 single point on a slab, with a search for lower electronic states, 2 runs (108 to 116 atoms): 154 to 306 s each on 16 vCPUs (AMD EPYC).", "optB88-vdW single point on a slab, with a search for lower electronic states, 2 runs (108 to 116 atoms): 47 to 95 s each on 16 vCPUs (AMD EPYC).", "RPBE single point on a slab, with a search for lower electronic states, 2 runs (108 to 116 atoms): 34 to 76 s each on 16 vCPUs (AMD EPYC).", "rev-vdW-DF2 force constants of an adsorbate by finite differences in the DFT code, 2 runs (116 atoms): 443 to 465 s each on 16 vCPUs (AMD EPYC, Intel Xeon)."]}